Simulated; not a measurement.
{"formula": "CaRh4In8", "space_group": "I4/mmm", "property": "optical response and colour of a metal", "method": {"name": "r²SCAN", "program": "dft", "known_error": "In our tests on 21 metals, its reflectance near 633 nm missed the measured one by 4 percentage points in the median, but by 19 to 28 in copper, TiN and AuAl₂, and in an earlier test by 38 in VN."}, "notes": ["The spectrum is that of independent particles, without local fields or spin–orbit coupling. The free electrons' damping isn't calculated, but taken as 0.1 eV. The transitions between bands are smeared by 0.1 eV, and their lifetimes, which would smooth peaks and dips, are left out.", "A reflectance is a flat surface's at normal incidence, and the colour is that of its mirror reflection in daylight. They and ε are means over polarisations. The film is free-standing and has that mean ε, and the sunlight is AM1.5G. The sphere is far smaller than the wavelength, and a value for a range is a mean over photon energy. The dip is the lowest clear local minimum from 390 to 750 nm, and its place is only rough.", "The lowest plasmon is taken as the first energy at which ε₁ rises through zero with an ε₂ under 2, or under 5 if that zero is sharp. The strongest peak of energy loss can lie far higher. Over 8 eV ε₁ often grazes zero, so the plasmon can be many eV wide, and another zero could have counted. Its energy hasn't been tested against measurement."], "structure": {"cell": {"a": 9.379, "c": 5.836}, "sites": [["Ca", "2a", 0, 0, 0], ["Rh", "8f", 0.25, 0.25, 0.25], ["In", "8i", 0.3323, 0, 0], ["In", "8j", 0.2758, 0.5, 0]], "relaxed_in": "r²SCAN", "starting_structure": "a calculated one from the Alexandria database"}, "values": {"unscreened_plasma_energy_of_free_electrons_eV": 4.07, "least_unscreened_plasma_energy_over_polarisations_eV": 3.35, "polarisation_of_plasmon_and_onset": "across c", "lowest_plasmon_eV": 12.48, "interband_onset_eV": null, "reflectance_percent": {"450 nm": 39, "550 nm": 45, "633 nm": 54, "650 nm": 55}, "permittivity_at_633_nm": {"ε1": -2.3, "ε2": 11}, "dip_in_reflectance": {"wavelength_nm": 460, "reflectance_percent": 39}, "interband_ε2": {"0.5 eV": 83, "0.75 eV": 48, "1 eV": 31, "1.25 eV": 20, "1.5 eV": 13, "2 eV": 10, "3 eV": 12, "5 eV": 10}, "plasmonic_quality_−ε1/ε2_at_633_nm": 0.21, "colour_CIELAB": {"L*": 74, "a*": 4, "b*": 7, "C*": 8}, "sunlight_absorbed_by_an_opaque_piece_percent": 41, "daylight_through_a_10_nm_film_percent": 40, "width_of_hyperbolic_range_eV": 0.0, "absorption_of_a_small_sphere_in_water_um2_per_um3": {"400 to 700 nm": 20, "700 to 1350 nm": 5.8}, "mean_interband_ε2_from_800_to_2500_nm": 35}, "ground_state": {"method": "r²SCAN", "program": "dft", "energy_above_hull_meV_per_atom": 57, "magnetic_order": "none"}, "notes_on_the_results": {"notes": ["The free electrons' plasma energy is 4.07 eV (4.4 across c and 3.4 along c). The plasmon is given for light polarised across c, where the crystal conducts best. That polarisation's ε₁ first rises through zero at 2.58 eV, but with an ε₂ of 9.4 that is too damped to count as a plasmon. The lowest zero that is sharp, or has little loss, is the plasmon at 12.48 eV.", "Up to 8 eV, the mean ε₂ of the transitions between bands has a local peak of 13 at 3.4 eV. For light polarised across c, the ε₂ of the transitions between bands is already over 1 at 0.3 eV, the lowest energy that is looked at, so no onset is given. A clear window, in which it stays under 1 just above the plasmon, is looked for only where the plasmon lies under 5 eV.", "At 633 nm, by axis, ε is −6.8 + 9.9i across c and 6.8 + 12i along c. Depending on the polarisation, it reflects 60% across c and 40% along c, a contrast of 20 points.", "The absorption of a small sphere of it in water has no strong, clear peak between 0.5 and 5 eV, but rises to 52 μm² per μm³ by 5 eV. The sphere's plasmon needs ε₁ near −3.5 and a small ε₂.", "From 1.28 eV to 2.58 eV, ε₁ is negative for one polarisation and positive for another, and that is the widest of several such stretches. But to count as hyperbolic it has to be larger in size than ε₂ in both, and no such range is 0.05 eV wide. Within that stretch it comes nearest at 1.84 eV, where ε is −9.2 + 10i across c and 7.0 + 12i along c."]}, "run_times": {"this_property": ["r²SCAN single point with independent-particle optics (13 atoms, 256 k-points, 128-point k-mesh for the optics, 191 bands, k·p interpolation between the k-points): 2.9 min on 4 vCPUs (Intel Xeon)."]}}